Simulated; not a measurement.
{"formula": "CdTe", "space_group": "P6_422", "property": "piezoelectric response", "method": {"name": "r²SCAN+rVV10, from the Berry phases and stresses of strained cells, the Born charges and the vibrations at Γ, at 0 K, with the response to a field in r²SCAN", "program": "dft", "known_error": "In our tests of r²SCAN on three crystals like wurtzite, d₃₃ was 2 to 20% from the measured one, and a soft crystal's coefficients, or those whose electrons' and atoms' parts largely cancel, can be much further off."}, "notes": ["The coefficients are the independent ones of one domain, in Voigt's notation, with x along a and y in the plane of a and b. e is for a held strain, and d for a free crystal.", "The values leave out spin–orbit coupling.", "The remaining notes are on the crystal's structure and ground state.", "A real form can lie above another if it is made at high pressure or temperature. DFT can also misrank two forms, as r²SCAN puts rutile above anatase, and hcp Co above bcc.", "Without spin–orbit coupling, a narrow gap in r²SCAN+rVV10 of a compound of Sb, Te, Hg or Tl can be too wide as well as too narrow."], "caution": "Some of these results are doubtful; see the notes after them.", "structure": {"cell": {"a": 4.526, "c": 10.426}, "sites": [["Cd", "3c", 0.5, 0, 0], ["Te", "3d", 0.5, 0, 0.5]], "relaxed_in": "r²SCAN+rVV10", "starting_structure": "a calculated one from the Materials Project"}, "values": {"largest_longitudinal_e_C_per_m2": 0.0, "largest_longitudinal_d_pC_per_N": 0.0, "largest_shear_d_pC_per_N": 15.9, "size_of_hydrostatic_d_pC_per_N": 0.0, "largest_longitudinal_g_mV_m_per_N": 0.0, "largest_thickness_coupling_k2_percent": 0.0, "largest_shear_thickness_coupling_k2_percent": 0.8, "largest_clamped_film_e31f_C_per_m2": 0.31, "largest_harvesting_figure_GPa": 0.6, "e_C_per_m2": {"e14": 0.31}, "d_pC_per_N": {"d14": 15.9}, "elastic_constants_GPa": {"C11": 68.3, "C12": 31.8, "C13": 39.6, "C33": 78.6, "C44": 19.8}}, "ground_state": {"method": "r²SCAN+rVV10", "program": "dft", "energy_above_hull_meV_per_atom": 72, "magnetic_order": "none"}, "notes_on_the_results": {"notes": ["Its symmetry allows a shear response alone, and no longitudinal one. Of e₁₄, +0.22 comes from the electrons with the atoms held, and +0.09 from the atoms' shifts, to which the vibration at 141 cm⁻¹ (64% Cd and 36% Te, by kinetic energy) gives +0.40.", "A plate's most nearly longitudinal thickness vibration has a coupling k² of under 0.1%, however the plate is cut. A shear thickness vibration's k² is up to 0.8%, with the normal along any direction 45° from c.", "In a film that its substrate holds in the plane, the transverse coefficient e₃₁,f, which is the charge on its faces for a stretch in the plane, is up to 0.31 C/m² in size, with the film's normal along any direction normal to c. The harvesting figure e₃₁,f²/ε is up to 0.6 GPa, with the normal along any direction normal to c, where the film's relative permittivity is 18.0.", "The largest shear coefficient of any cut is 15.9 pC/N in size, with the field along any direction normal to c, and the shear in the plane normal to the field. The crystal isn't polar, so an equal pressure on all sides gives no polarisation.", "The lowest vibration at Γ, at 10 cm⁻¹, is too near zero to tell whether the crystal would distort.", "The remaining notes are on the crystal's structure and ground state.", "The crystal's relaxation began in space group P3_121 with 6 atoms in the primitive cell, and ended within 0.03 Å of the higher symmetry of space group P6_422.", "The crystal lies 72 meV per atom above another structure of this formula, a measured one (COD 9008840) in space group F-43m."]}, "run_times": {"this_property": ["r²SCAN+rVV10 finite-difference Γ-point phonons with their ground state (6 atoms, 243 k-points): 82 s on 16 vCPUs (AMD EPYC).", "r²SCAN DFPT permittivity and Born charges with their ground state (6 atoms, 243 k-points, 1,176-point k-mesh for the field's response in a reduced basis): 2.5 min on 16 vCPUs (AMD EPYC).", "r²SCAN+rVV10 single point with Berry-phase polarisation (6 atoms, 500 k-points): 51 s on 4 vCPUs (AMD EPYC).", "r²SCAN+rVV10 single point with Berry-phase polarisation, 4 runs (6 atoms, 500 k-points): 23 to 54 s each on 16 vCPUs, summing to 2.5 min.", "Together these used 1.8 vCPU-hours."]}}